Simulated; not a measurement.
{"formula": "ZrW2O8", "space_group": "P2_13", "property": "the elastic constants, and the bulk, shear and Young's moduli", "method": {"name": "small strains, starting from the crystal as relaxed in vdW-DF-cx", "program": "VASP 6.6.1", "run_in": "vdW-DF-cx", "as_run": ["VASP strained the relaxed crystal, in vdW-DF-cx."], "in_general": "The cell is strained slightly along each independent direction, its atoms are relaxed, and the elastic constants are read from the stresses, in the ground state's own method and magnetic order. The moduli are Hill's means for a dense polycrystal at 0 K. They say how a perfect crystal gives at first, and nothing of when it yields or breaks. Our DFT code, VASP or ABINIT gives the forces and stresses, and our own scripts fit the constants to them. Outside our DFT code they also relax the atoms, and they correct VASP's stress for its cutoff."}, "notes": ["VASP strained the relaxed crystal, in vdW-DF-cx."], "structure": {"cell": {"a": 9.223}, "sites": [["Zr", "4a", 0.2509, 0.2509, 0.2509], ["W", "4a", 0.5929, 0.5929, 0.5929], ["W", "4a", 0.8508, 0.8508, 0.8508], ["O", "4a", 0.4849, 0.4849, 0.4849], ["O", "4a", 0.7415, 0.7415, 0.7415], ["O", "12b", 0.0377, 0.8073, 0.8175], ["O", "12b", 0.0433, 0.3012, 0.1889]], "relaxed_in": "vdW-DF-cx", "starting_structure": "a measured one from the Crystallography Open Database"}, "values": {"bulk_modulus_in_GPa": 94, "shear_modulus_in_GPa": 30, "Young's_modulus_in_GPa": 81}, "notes_on_the_results": {"notes": ["Elastic constants in GPa (atoms relaxed under strains of about 1%): C₁₁ = 146, C₁₂ = 68.2, C₄₄ = 25.0.", "A polycrystal, by Hill's mean: bulk modulus 94.0 GPa, shear modulus 29.8 GPa, Young's modulus 80.9 GPa, Poisson's ratio 0.36."]}, "run_times": {"this_calculation": ["The learned potential PET-OMat, finite-difference Hessian to precondition DFT's relaxation, 3 runs (44 atoms): 8 to 28 s each on 4 vCPUs (AMD EPYC), summing to 62 s.", "VASP, vdW-DF-cx relaxation in a fixed cell for the elastic constants, 3 runs (44 atoms, 32 k-points): from 11 min (3 steps) to 1.9 h (14 steps) on 32 vCPUs (AMD EPYC), summing to 3.2 h.", "Together these used 104 vCPU-hours."]}}